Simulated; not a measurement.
{"formula": "La4IrAsS2", "space_group": "P2/m", "property": "electric field gradients and quadrupole couplings", "method": {"name": "r²SCAN+rVV10", "program": "dft", "known_error": "These runs use's own PAW data, which differ from the ground state's."}, "notes": ["The gradients are for atoms at rest. Vzz is the tensor's principal value of largest size. A coupling is the size of eQVzz/h, for the isotope's tabulated quadrupole moment Q (Stone, IAEA, INDC(NDS)-0833, 2021). A site's number counts its element's sites in the structure's order.", "Spin–orbit coupling is left out, which can move the gradients at and beside Ir. In our tests it moved some heavy elements' by next to nothing, and Bi's in Bi₂Se₃ by over half."], "caution": "Some of these results are doubtful; see the notes after them.", "structure": {"cell": {"a": 7.329, "b": 4.205, "c": 7.368, "beta": 108.13}, "sites": [["La", "2m", 0.2385, 0, 0.7644], ["La", "2n", 0.2463, 0.5, 0.2442], ["Ir", "1a", 0, 0, 0], ["As", "1f", 0, 0.5, 0.5], ["S", "1e", 0.5, 0.5, 0], ["S", "1g", 0.5, 0, 0.5]], "relaxed_in": "r²SCAN+rVV10", "starting_structure": "a calculated one from the Alexandria database"}, "values": {"sites": {"La1": {"Vzz_1e21_V_per_m2": 8.06, "asymmetry": 0.17, "isotope": "139La", "quadrupole_coupling_size_MHz": 40.2, "highest_NQR_line_MHz": 8.58}, "La2": {"Vzz_1e21_V_per_m2": 2.38, "asymmetry": 0.5, "isotope": "139La", "quadrupole_coupling_size_MHz": 11.9, "highest_NQR_line_MHz": 2.48}, "Ir": {"Vzz_1e21_V_per_m2": 33.1, "asymmetry": 0.24, "Vzz_axis": "towards a neighbouring La", "isotope": "191Ir", "quadrupole_coupling_size_MHz": 653, "highest_NQR_line_MHz": 330}, "As": {"Vzz_1e21_V_per_m2": -3.31, "asymmetry": 0.93, "isotope": "75As", "quadrupole_coupling_size_MHz": 24.9, "highest_NQR_line_MHz": 14.1}, "S1": {"Vzz_1e21_V_per_m2": -1.71, "asymmetry": 0.16, "isotope": "33S", "quadrupole_coupling_size_MHz": 2.87, "highest_NQR_line_MHz": 1.44}, "S2": {"Vzz_1e21_V_per_m2": 1.17, "asymmetry": 0.76, "isotope": "33S", "quadrupole_coupling_size_MHz": 1.97, "highest_NQR_line_MHz": 1.07}}}, "ground_state": {"method": "r²SCAN+rVV10", "program": "dft", "energy_above_hull_meV_per_atom": 64, "magnetic_order": "none", "kind_of_order_is_decided_in_this_method": false}, "notes_on_the_results": {"notes": ["By Löwdin's projections in the DFT code, Ir's d orbitals hold 8.16 electrons, and dxy + dx²−y² − (dxz + dyz)/2 − dz² is +0.09, with z along the axis of Vzz. These counts move charge from anions to cations, so they compare only between sites with like neighbours, and to about 0.03 electron. A positive imbalance makes Vzz more positive, but uneven p orbitals, which aren't counted, often outweigh it.", "The gradient at Ir is less sure than the known error says.", "At La1, La2, As, S1 and S2, a coarser mesh of k-points may change the gradient by up to a quarter, or by 0.04 × 10²¹ V/m² where it is small.", "Where the asymmetry is near 1, Vzz's sign and axis say little."]}, "run_times": {"this_property": ["r²SCAN+rVV10 single point with electric field gradients (8 atoms, 1,760 k-points): 70 s on 16 vCPUs (Intel Xeon).", "r²SCAN+rVV10 single point with electric field gradients on a coarser k-mesh as a check (8 atoms, 864 k-points): 78 s on 4 vCPUs (Intel Xeon).", "r²SCAN+rVV10 single point (8 atoms, 384 k-points): 17 s on 16 vCPUs (AMD EPYC).", "Together these used 28 vCPU-minutes."]}}